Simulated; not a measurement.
{"formula": "Na4VO4(OH)", "space_group": "Pnma", "property": "band gap under pressure", "method": {"name": "r²SCAN, from cells of slightly less and more volume with the shape and atoms relaxed, at 0 K", "program": "dft", "known_error": "In our tests of r²SCAN on nine mostly stiff crystals without moments, the gap's dE/d ln V was on average 1.0 eV from the measured one and its dE/dP 7 meV per GPa, though a soft crystal's error per GPa can be many times that."}, "notes": ["The remaining notes are on the crystal's structure and ground state.", "In a chromate or an alkali metal's vanadate, the gap in r²SCAN can be too wide, as four were by 15 to 23% in our tests."], "caution": "Some of these results are doubtful; see the notes after them.", "values": {"gap_slope_with_pressure_meV_per_GPa": 3.6, "gap_slope_with_log_volume_eV": -0.18, "least_direct_gap_slope_with_log_volume_eV": 0.05, "hydrostatic_bulk_modulus_GPa": 50.5}, "structure": {"cell": {"a": 8.913, "b": 7.411, "c": 8.258}, "sites": [["Na", "4a", 0, 0, 0], ["Na", "4c", 0.1271, 0.25, 0.2567], ["Na", "8d", 0.1277, 0.5138, 0.6527], ["V", "4c", 0.3624, 0.25, 0.8512], ["O", "4c", 0.0159, 0.25, 0.5207], ["O", "4c", 0.2052, 0.25, 0.9689], ["O", "4c", 0.3817, 0.25, 0.3447], ["O", "8d", 0.1291, 0.5601, 0.234], ["H", "4c", 0.3304, 0.25, 0.4474]], "relaxed_in": "r²SCAN", "starting_structure": "a calculated one from the Materials Project"}, "ground_state": {"method": "r²SCAN", "program": "dft", "energy_above_hull_meV_per_atom": 0, "band_gap_eV": 4.39, "magnetic_order": "none"}, "notes_on_the_results": {"notes": ["With 2% less and more volume (steps of 0.02 in ln V), and the shape and atoms relaxed, the pressure changes by +1.06 and −0.96 GPa, which is a bulk modulus of 50.5 GPa. Each 1% of volume changes a by 0.42%, b by 0.25% and c by 0.33%.", "The r²SCAN gap changes by +3 meV when squeezed and by −5 meV when stretched, so dE/d ln V is −0.18 eV and dE/dP is 3.6 meV per GPa.", "The least direct gap changes by −4 meV when squeezed and by −2 meV when stretched, so its dE/d ln V is 0.05 eV and its dE/dP is −0.9 meV per GPa. The two sides differ, so that slope is rough.", "A slope of under 1 eV in the volume is within the method's error, so even its sign is unsure."]}, "run_times": {"this_property": ["r²SCAN relaxation in a fixed cell, 6 runs (44 atoms, 72 k-points): from 14 s (2 steps) to 72 s (5 steps) on 16 vCPUs, summing to 4.8 min.", "r²SCAN single point with band energies, 3 runs (44 atoms, 3×3×3 k-mesh, bands at 35 k-points): 8 to 30 s each on 16 vCPUs, summing to 67 s.", "Together these used 94 vCPU-minutes."]}}